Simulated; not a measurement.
{"formula": "BiOI", "space_group": "P4/nmm", "property": "the band gap in LAK, TASK, mTASK or HLE17, semilocal stand-ins for a hybrid", "method": {"name": "a meta-GGA made for gaps, starting from the crystal as relaxed in r²SCAN+rVV10", "program": "VASP 6.6.1", "settings": {"functional": "HLE17"}, "run_in": "HLE17", "in_general": "Each meta-GGA is self-consistent on the ground state's structure and magnetic order, without spin–orbit coupling. In our tests against measured gaps, mean errors for s–p semiconductors and wide-gap insulators were: TASK +0.1 and −0.5 eV, mTASK +0.4 and +0.5, LAK −0.2 and −2.4, HLE17 −0.3 and −1.7, and r²SCAN −0.6 and −2.5. All were low for oxides with empty d shells, and TASK averaged −0.7 in oxides and fluorides. VASP gives the levels, and our own scripts find the band edges. Any check in GPAW calls Libxc through a wrapper of our own for LAK and HLE17, and makes some of its PAW files afresh.", "caveats": ["HLE17's authors scaled its exchange and correlation empirically, partly to match semiconductors' measured band gaps, and this crystal may have been among those used."]}, "structure": {"origin_choice": 2, "cell": {"a": 3.99, "c": 9.239}, "sites": [["Bi", "2c", 0.25, 0.25, 0.1319], ["O", "2a", 0.75, 0.25, 0], ["I", "2c", 0.25, 0.25, 0.6689]], "relaxed_in": "r²SCAN+rVV10", "starting_structure": "a measured one from the Crystallography Open Database"}, "values": {"band_gap_in_HLE17_in_eV": 2.08, "excess_of_the_least_direct_gap_over_the_band_gap_in_HLE17_in_eV": 0.27}, "notes_on_the_results": {"notes": ["Band gap in HLE17, by VASP, on the structure that r²SCAN+rVV10 gave: 2.08 eV, indirect, from a point near k = (0.42, 0, 0.5) to Γ. The least direct gap is 2.35 eV, at Z. Here k is in the reciprocal axes of the conventional cell.", "Band gap in r²SCAN+rVV10 itself, by our DFT code in the ground state: 1.90 eV, indirect, from a point near k = (0.42, 0, 0.5) to Z."]}, "run_times": {"this_calculation": ["VASP, HLE17 ground state and band-edge search (6 atoms, 64 k-points): 1.8 min on 16 vCPUs (Intel Xeon)."]}}